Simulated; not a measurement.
{"material": "amorphous SiO₂/largely crystalline HfO₂ with an oxide layer of 50% Dy and 50% Sm", "family": "dipole layers between amorphous silica and largely crystalline hafnia", "design": {"dopant": "Dy", "codopant": "Sm", "share": 50}, "added_cations_1e14_per_cm2": {"Dy": 3.63, "Sm": 3.63}, "method": "Learned potentials made this structure. NEP89 quenched the two films, and PET-MAD relaxed them, and then, with every mass set to 25 u, melted the middle of the stack at 5000 K, held it at 3200 K for 4.5 ps, cooled it to 1400 K in 9 ps and then to 100 K, and relaxed it. r²SCAN in our DFT code at 500 eV (PAW, Γ point, dipole correction) then relaxed it for up to 12 steps, towards 0.12 eV/Å. Atoms tagged 0 stayed where the potentials put them, and those tagged 2 moved as one body. The undoped stacks' and crystalline oxides' values were calculated beforehand in our DFT code, with the same PAW files. A threshold shift is the vacuum step of a blank, which is the same stack with a layer of HfO₂, less this stack's. The learned potential is poor for open 4f shells, so it melted Y in place of Dy, and only the DFT relaxation tells the two apart. There Dy is trivalent, with its 4f electrons held in the core, so their levels are left out of the gap. The learned potential is poor for open 4f shells, so it melted Y in place of Sm, and only the DFT relaxation tells the two apart. There Sm is trivalent, with its 4f electrons held in the core, so their levels are left out of the gap.", "check_against_measurements": "This method missed its check: for six elements, differences between mean shifts were 0.32 V off, where 0.25 was allowed and predicting no change gives 0.44. That supports a large change's direction, and not its size. The other quantities are unchecked. Measured with Dy alone, in other stacks: about −0.25 V from a 1 nm cap, of which an unknown share reached the interface (Van Elshocht et al., Journal of Vacuum Science and Technology B 27, 209, 2009). No measured shift was compared for Sm.", "limits": "There is no silicon channel, gate metal or fixed charge, and the layer was put at the interface by hand. The potentials have no explicit long-range electrostatics. PET-MAD's energies favour large dipoles more than r²SCAN's do, so it probably exaggerates differences between layers. The slab's free faces can set its gap. The melt's height is fixed by an assumed volume for each oxide, which the added thickness mostly repeats.", "note": "This is one small glass. Its step scatters from glass to glass by 0.6 to 1.2 V, depending on the layer, so only the mean of many is a prediction. A state's shares are as our DFT code divides it among the atoms, and another division would give other shares.", "caution": "Some of these results are doubtful; see the notes after them.", "zero_of_the_shifts": "The blank only adds HfO₂ to HfO₂, which should shift nothing, yet its vacuum step lies 0.26 ± 0.05 V from that of the stack with no layer, for an unknown cause. So the zero of these shifts is unsure by about that much, and those from the blank were mostly more negative than the measured ones.", "threshold_shift_of_all_cells_V": {"mean": -0.524, "standard_error": 0.077, "cells": 128, "mean_from_the_stack_with_no_layer": -0.259}, "r2SCAN": {"vacuum_step_hafnia_less_silica_eV": -1.207, "slab_gap_eV": 4.533, "highest_filled_state_shares": {"O": 0.96, "Si": 0.0, "Hf": 0.02, "Dy": 0.01, "Sm": 0.01}, "lowest_empty_state_shares": {"O": 0.39, "Si": 0.0, "Hf": 0.61, "Dy": 0.0, "Sm": 0.0}, "threshold_shift_V": 0.439, "largest_force_left_eV_per_angstrom": 0.104, "dopants": {"Dy": {"effective_coordination_number": 5.08, "oxygen_bond_angstrom": 2.243, "share_of_its_oxygens_on_Si": 0.42, "share_of_its_oxygens_on_Hf": 0.63}, "Sm": {"effective_coordination_number": 5.18, "oxygen_bond_angstrom": 2.324, "share_of_its_oxygens_on_Si": 0.39, "share_of_its_oxygens_on_Hf": 0.72}}, "Si_O_Si_bridges": 42, "oxygens_on_one_Si": 12, "O_O_bonds": 0}, "structure_from_the_learned_potentials": {"cell_angstrom": [10.5, 10.5, 29.0], "elements": "O Si Si O O Si Si O O Si O O O O O O Si Si O O O O O Si O O O O O Si O O Si Si Si O O O O O Si O Si O O Si O Si O O O O O O Si Si Si O Si O Si O O O O O Si Si Si O O O O O Hf O O O O O Hf O Hf O Hf O O O O Hf O O O O O Hf O Hf Hf O Hf O O Hf Hf O O O O Hf O O Hf O O Hf Hf O Hf Hf O Hf Hf O O O Hf O O O O Hf O Hf O O Hf Hf O O O O O O O O O Dy O O O Sm O Sm Sm O Dy Sm Dy O O O O Dy", "tags": "10001001011011011111001100001111101001110010110010011001110010110010011122221221212122121122222112222121121211221221121211111121211221122211111111111111111111111111", "positions_angstrom": [[0.574, 2.879, 10.611], [0.858, 0.258, 6.4], [0.683, 7.931, 6.052], [0.767, 7.976, 7.683], [8.351, 2.221, 12.666], [5.648, 7.048, 6.307], [1.409, 3.101, 6.466], [4.022, 4.051, 16.455], [6.904, 7.275, 5.255], [4.666, 3.037, 10.07], [9.091, 10.228, 11.706], [8.52, 2.298, 7.928], [5.181, 3.482, 11.514], [6.56, 0.349, 11.807], [2.857, 6.079, 7.772], [3.084, 2.516, 10.298], [1.554, 8.262, 13.286], [8.087, 0.987, 11.617], [0.301, 8.286, 12.229], [2.078, 9.081, 9.903], [10.346, 3.455, 6.207], [1.143, 9.414, 5.518], [2.443, 3.361, 14.404], [9.646, 8.782, 11.197], [4.306, 6.373, 5.651], [8.108, 4.556, 6.706], [7.948, 8.412, 7.339], [8.141, 2.042, 5.455], [8.605, 7.535, 11.201], [7.268, 2.398, 9.026], [4.5, 6.4, 12.751], [2.868, 8.695, 12.405], [5.116, 6.88, 11.343], [8.178, 8.204, 5.719], [5.692, 9.844, 10.8], [1.36, 10.481, 7.923], [1.685, 6.778, 5.524], [4.369, 4.266, 9.01], [6.387, 9.594, 9.34], [4.18, 10.379, 10.781], [8.206, 0.493, 6.008], [6.148, 6.028, 7.455], [8.835, 3.846, 12.805], [6.993, 0.261, 7.103], [2.071, 6.918, 14.048], [2.7, 9.837, 11.212], [1.627, 2.932, 8.052], [8.802, 3.104, 6.531], [10.054, 9.102, 9.663], [5.395, 8.51, 7.036], [6.852, 3.969, 8.957], [8.73, 4.762, 11.433], [4.105, 6.664, 10.092], [9.749, 0.4, 6.522], [2.838, 5.842, 6.178], [1.74, 3.287, 9.629], [8.065, 6.073, 10.733], [6.489, 5.982, 11.191], [6.639, 9.308, 7.772], [1.596, 1.596, 5.832], [3.714, 2.892, 15.336], [2.412, 4.269, 5.893], [5.65, 8.388, 11.471], [5.68, 1.929, 9.32], [9.667, 7.594, 5.529], [8.064, 9.692, 5.014], [3.37, 5.524, 9.196], [0.899, 9.18, 8.774], [7.376, 5.182, 8.024], [8.245, 6.041, 9.107], [10.381, 3.843, 13.306], [2.036, 4.896, 9.884], [4.582, 6.469, 22.175], [4.252, 8.219, 23.986], [3.103, 9.969, 23.56], [7.06, 4.719, 23.94], [0.903, 3.397, 18.071], [9.505, 8.222, 23.983], [7.103, 9.973, 21.98], [5.057, 2.715, 14.385], [0.439, 1.22, 22.454], [0.459, 8.258, 20.333], [5.696, 4.719, 22.461], [8.307, 8.093, 19.967], [3.106, 2.969, 23.558], [1.808, 4.725, 23.936], [8.068, 9.983, 14.174], [7.109, 6.463, 21.978], [5.822, 6.287, 18.174], [9.576, 9.18, 14.991], [4.579, 2.969, 22.167], [4.578, 9.972, 22.175], [9.83, 6.473, 22.17], [1.807, 1.22, 23.926], [9.504, 4.725, 23.986], [1.758, 9.857, 19.75], [5.842, 8.098, 20.337], [8.359, 6.47, 23.563], [5.694, 1.222, 22.465], [9.502, 1.215, 23.982], [8.357, 2.97, 23.568], [0.435, 6.503, 18.344], [1.854, 2.973, 21.974], [1.791, 2.965, 19.737], [7.043, 9.757, 19.855], [7.109, 2.97, 21.982], [3.13, 0.014, 18.438], [9.83, 2.974, 22.178], [6.949, 1.074, 16.467], [8.733, 1.068, 17.276], [9.823, 9.97, 22.165], [7.063, 8.219, 23.932], [9.853, 4.659, 18.334], [1.854, 9.967, 21.973], [1.858, 6.469, 21.973], [7.246, 3.114, 19.832], [4.32, 7.63, 14.592], [4.248, 1.224, 23.986], [4.66, 4.567, 18.289], [3.106, 6.468, 23.561], [0.815, 4.717, 20.319], [7.158, 6.384, 19.759], [1.747, 6.596, 19.878], [10.178, 0.404, 16.068], [8.692, 10.274, 18.755], [6.154, 3.177, 18.179], [0.444, 4.724, 22.459], [2.973, 8.246, 19.942], [1.81, 8.222, 23.93], [3.559, 1.418, 16.078], [5.833, 9.756, 18.294], [8.357, 9.969, 23.562], [7.06, 1.224, 23.941], [9.634, 8.154, 18.462], [3.238, 5.852, 18.857], [4.25, 4.715, 23.981], [0.443, 8.223, 22.455], [5.692, 8.221, 22.462], [7.814, 4.524, 13.867], [8.744, 8.489, 16.652], [8.469, 4.748, 19.97], [0.946, 1.21, 20.26], [9.626, 4.808, 16.328], [5.872, 4.683, 20.297], [8.428, 6.373, 18.08], [1.824, 0.475, 11.899], [8.108, 1.696, 10.195], [2.112, 10.144, 16.414], [6.292, 1.226, 20.184], [1.15, 9.33, 14.462], [3.663, 2.92, 19.146], [5.696, 4.576, 13.338], [9.683, 7.074, 14.638], [4.441, 8.058, 18.375], [0.596, 5.319, 14.815], [3.457, 8.263, 16.343], [1.613, 2.48, 12.428], [7.989, 6.333, 15.872], [6.251, 0.571, 14.429], [0.803, 9.345, 18.026], [5.02, 9.379, 14.336], [8.788, 2.701, 18.46], [5.841, 6.444, 15.054], [4.971, 1.256, 17.995]]}, "structure_after_r2SCAN": {"cell_angstrom": [10.5, 10.5, 29.0], "elements": "O Si Si O O Si Si O O Si O O O O O O Si Si O O O O O Si O O O O O Si O O Si Si Si O O O O O Si O Si O O Si O Si O O O O O O Si Si Si O Si O Si O O O O O Si Si Si O O O O O Hf O O O O O Hf O Hf O Hf O O O O Hf O O O O O Hf O Hf Hf O Hf O O Hf Hf O O O O Hf O O Hf O O Hf Hf O Hf Hf O Hf Hf O O O Hf O O O O Hf O Hf O O Hf Hf O O O O O O O O O Dy O O O Sm O Sm Sm O Dy Sm Dy O O O O Dy", "tags": "10001001011011011111001100001111101001110010110010011001110010110010011122221221212122121122222112222121121211221221121211111121211221122211111111111111111111111111", "positions_angstrom": [[0.516, 2.807, 10.551], [0.858, 0.258, 6.4], [0.683, 7.931, 6.052], [0.767, 7.976, 7.683], [8.291, 2.11, 12.565], [5.648, 7.048, 6.307], [1.409, 3.101, 6.466], [3.951, 3.514, 16.293], [6.904, 7.275, 5.255], [4.608, 2.906, 9.94], [9.088, 10.162, 11.677], [8.52, 2.298, 7.928], [5.206, 3.268, 11.368], [6.543, 0.173, 11.796], [2.857, 6.079, 7.772], [3.034, 2.406, 10.243], [1.46, 7.915, 13.134], [8.031, 0.874, 11.539], [0.245, 8.048, 12.063], [2.088, 8.953, 9.855], [10.346, 3.455, 6.207], [1.143, 9.414, 5.518], [2.429, 2.936, 14.259], [9.592, 8.707, 11.127], [4.306, 6.373, 5.651], [8.108, 4.556, 6.706], [7.948, 8.412, 7.339], [8.141, 2.042, 5.455], [8.502, 7.507, 11.132], [7.22, 2.378, 8.966], [4.439, 6.118, 12.591], [2.812, 8.439, 12.352], [5.137, 6.694, 11.269], [8.178, 8.204, 5.719], [5.667, 9.668, 10.804], [1.36, 10.481, 7.923], [1.685, 6.778, 5.524], [4.305, 4.162, 8.919], [6.378, 9.519, 9.347], [4.16, 10.215, 10.822], [8.206, 0.493, 6.008], [6.148, 6.028, 7.455], [8.783, 3.716, 12.748], [6.993, 0.261, 7.103], [1.979, 6.533, 13.809], [2.682, 9.632, 11.206], [1.627, 2.932, 8.052], [8.802, 3.104, 6.531], [10.032, 9.114, 9.624], [5.395, 8.51, 7.036], [6.852, 3.969, 8.957], [8.778, 4.717, 11.434], [4.151, 6.581, 9.994], [9.749, 0.4, 6.522], [2.838, 5.842, 6.178], [1.714, 3.245, 9.625], [8.076, 5.996, 10.702], [6.504, 5.83, 11.093], [6.639, 9.308, 7.772], [1.596, 1.596, 5.832], [3.634, 2.336, 15.209], [2.412, 4.269, 5.893], [5.636, 8.212, 11.467], [5.631, 1.878, 9.116], [9.667, 7.594, 5.529], [8.064, 9.692, 5.014], [3.356, 5.448, 9.16], [0.899, 9.18, 8.774], [7.376, 5.182, 8.024], [8.307, 5.989, 9.081], [10.309, 3.596, 13.291], [2.043, 4.84, 9.904], [4.36, 5.758, 21.997], [4.03, 7.507, 23.808], [2.882, 9.258, 23.382], [6.839, 4.008, 23.762], [0.724, 2.717, 17.879], [9.283, 7.511, 23.806], [6.882, 9.261, 21.803], [4.978, 2.126, 14.278], [0.218, 0.508, 22.276], [0.262, 7.549, 20.153], [5.475, 4.007, 22.284], [8.114, 7.435, 19.853], [2.885, 2.257, 23.38], [1.587, 4.013, 23.758], [7.99, 9.407, 14.025], [6.888, 5.752, 21.801], [5.714, 5.582, 17.992], [9.461, 8.644, 14.92], [4.358, 2.258, 21.989], [4.356, 9.26, 21.998], [9.609, 5.761, 21.993], [1.585, 0.508, 23.748], [9.282, 4.013, 23.809], [1.58, 9.18, 19.588], [5.64, 7.403, 20.16], [8.138, 5.758, 23.386], [5.473, 0.51, 22.287], [9.28, 0.504, 23.804], [8.136, 2.259, 23.391], [0.314, 5.842, 18.108], [1.632, 2.262, 21.796], [1.592, 2.262, 19.551], [6.839, 9.074, 19.696], [6.888, 2.258, 21.804], [2.948, -0.597, 18.328], [9.608, 2.262, 22.0], [6.828, 0.452, 16.379], [8.589, 0.399, 17.209], [9.602, 9.258, 21.987], [6.841, 7.508, 23.754], [9.662, 3.99, 18.195], [1.632, 9.255, 21.795], [1.637, 5.757, 21.796], [7.053, 2.43, 19.68], [4.111, 7.259, 14.411], [4.027, 0.512, 23.808], [4.512, 3.9, 18.176], [2.884, 5.757, 23.384], [0.605, 4.021, 20.123], [6.984, 5.724, 19.62], [1.569, 5.9, 19.692], [10.069, -0.142, 16.005], [8.532, 9.634, 18.709], [5.985, 2.492, 18.024], [0.223, 4.012, 22.281], [2.766, 7.553, 19.76], [1.589, 7.51, 23.753], [3.373, 0.907, 15.976], [5.689, 9.094, 18.098], [8.136, 9.257, 23.384], [6.838, 0.512, 23.763], [9.472, 7.512, 18.363], [3.063, 5.183, 18.66], [4.029, 4.004, 23.803], [0.222, 7.512, 22.278], [5.47, 7.509, 22.284], [7.702, 4.324, 13.792], [8.56, 7.984, 16.574], [8.261, 4.073, 19.818], [0.724, 0.521, 20.082], [9.412, 4.196, 16.228], [5.666, 3.996, 20.132], [8.313, 5.766, 18.002], [1.749, 0.228, 11.876], [7.984, 1.558, 10.113], [1.897, 9.667, 16.303], [6.065, 0.54, 20.01], [1.006, 8.892, 14.355], [3.468, 2.262, 18.98], [5.505, 4.182, 13.345], [9.648, 6.589, 14.618], [4.245, 7.374, 18.119], [0.628, 4.898, 14.953], [3.158, 7.785, 16.13], [1.456, 2.223, 12.364], [7.774, 5.818, 15.773], [6.208, 0.08, 14.317], [0.624, 8.712, 17.874], [4.909, 8.982, 14.295], [8.625, 2.034, 18.357], [5.529, 6.019, 15.005], [4.807, 0.591, 17.85]]}, "notes_on_the_results": {"known_limit": "Where our DFT code holds a lanthanide's 4f shell in the core, it uses pslibrary's PAW files with an added f projector. That projector was set by agreement with VASP, so a repeat in VASP isn't wholly independent. "}, "run_times": ["melt and quench of 2 cells with the learned potential PET-MAD, 64 runs (164 atoms): 3,714 to 6,602 s each on 4 vCPUs (AMD EPYC).", "r²SCAN relaxation in our DFT code, 128 runs (164 atoms): 125 to 1,239 s each on 16 vCPUs (AMD EPYC, Intel Xeon).", "HSE06 single point in our DFT code, 4 runs (164 atoms): 522 to 854 s each on 16 vCPUs (AMD EPYC, Intel Xeon)."]}